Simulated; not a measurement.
{"material": "amorphous Al₈₅Mg₉Hf₆ oxide", "family": "amorphous high-κ oxides", "design": {"base": "Al", "second": "Hf", "second_percent": 6, "third": "Mg", "third_percent": 9, "fourth": null, "fourth_percent": 0, "nitrogen": 0}, "nominal_atomic_percent": {"Al": 34.21, "Hf": 2.41, "Mg": 3.62, "O": 59.76}, "method": "One cell of this glass, which learned potentials quenched from the melt and DFT then relaxed. One cell's values scatter about the glass's. Springs kept the hot anions from pairing. So fast a quench leaves more disorder than a real glass has, and the composition may really crystallise or unmix. VASP then calculated the cells in r²SCAN+rVV10 at one k-point, without spin. A cell counts as relaxed if no force is over 0.15 eV/Å. A learned potential proposes how the ions follow a strain or a field, and directions in which it slides are pinned. That can leave one cell's modulus a fifth too high. The moduli are Voigt's averages, an upper bound. Neighbours are counted within 1.32 times the cation's usual distance to its three nearest anions, and their means are over the cations. The mean bond length averages each kind of bond's median. The formation energy is from the elements' crystals and molecules, whose runs had their own cutoff and k-meshes, with no correction. The electrons' responses are plain r²SCAN's. The spectrum is of independent electrons on a finer mesh, with the empty bands raised by HSE06's shift. Tauc's line is fitted where α is 30,000 to 200,000 per cm, and no gap is given where it ends well below the cells' lowest transitions. The index is at 633 nm, from ε∞ in a finite field, with that spectrum's dispersion.", "check_against_measurements": {"summary": "Against measurements on dense films and bulk glasses of oxides and oxynitrides, this method's mean error, and its root-mean-square error in a change, were: density 1% low and 5% (45 cases); Young's modulus 18% low and 21% (29 cases); index 1% high and 3% (34 cases); dielectric constant κ 3% low and 37% (76 cases); Tauc gap 13% low and 23% (31 cases, and 1 with no value). Over amorphous materials of all sorts, they were 1% high and 2% for 50 bond lengths, and 1% high and 13% for 53 coordination numbers. No formation energy or thermal conductivity was compared.", "properties": {"density": {"bar": "met", "least_change_taken_as_resolved": "12%"}, "Young's modulus": {"bar": "missed, with an error in a change of 21% (23% among films), against a bar of 11% and 64% for predicting no change", "least_change_taken_as_resolved": "26%"}, "refractive index": {"bar": "missed, with an error in a change of 4.1% among films, against a bar of 3.5% and 19% for predicting no change", "least_change_taken_as_resolved": "7%"}, "dielectric constant κ": {"bar": "missed, with an error in a change of 37% (45% among films), against a bar of 15% and 90% for predicting no change", "least_change_taken_as_resolved": "57%"}, "Tauc gap": {"bar": "missed, with an error in a change of 23%, against a bar of 9% and 39% for predicting no change", "least_change_taken_as_resolved": "26%"}, "mean bond length": {"bar": "missed, with an error in a change of 2.7% among films, against a bar of 2% and 22% for predicting no change", "least_change_taken_as_resolved": "4%"}, "mean coordination number": {"bar": "missed, with an error in a change of 13% (15% among films), against a bar of 10% and 69% for predicting no change", "least_change_taken_as_resolved": "17%"}}}, "atoms_in_the_cell": {"Al": 34, "Hf": 3, "Mg": 3, "O": 60}, "density_g_per_cm3": 3.814, "youngs_modulus_gpa": 155.418, "mean_coordination": 4.65, "mean_bond_length_angstrom": 1.848, "formation_energy_ev_per_atom": -3.24, "static_dielectric_constant": 8.951, "refractive_index": 1.724, "tauc_gap_ev": 5.537, "bulk_modulus_gpa": 109.764, "shear_modulus_gpa": 61.478, "electronic_dielectric_constant": 2.922, "hse06_gap_between_levels_at_gamma_ev": 5.045, "failures": [], "structure_from_the_learned_potential": {"cubic_cell_side_angstrom": 10.276, "positions_angstrom": {"Al": [[5.092, 3.153, 3.889], [3.575, 9.179, 7.26], [6.219, 5.441, 0.983], [5.722, 0.204, 9.13], [10.207, 0.464, 9.082], [4.989, 2.418, 0.829], [9.013, 4.473, 0.417], [4.715, 8.0, 10.22], [1.871, 1.906, 1.089], [9.654, 7.898, 9.868], [10.024, 9.839, 1.891], [3.706, 9.841, 2.127], [9.198, 6.864, 2.397], [7.811, 8.821, 7.613], [1.941, 8.559, 9.812], [2.915, 1.589, 8.634], [9.997, 1.61, 3.546], [3.556, 2.112, 5.738], [5.219, 8.801, 4.31], [5.298, 6.943, 7.32], [4.087, 6.418, 3.122], [2.549, 5.127, 5.803], [8.282, 9.195, 4.531], [2.636, 3.862, 3.277], [3.988, 4.471, 9.389], [1.937, 0.055, 4.712], [6.587, 0.923, 6.211], [8.783, 3.111, 7.917], [0.811, 5.591, 8.653], [7.544, 3.41, 2.83], [7.97, 1.545, 0.378], [0.744, 1.971, 6.525], [1.559, 5.36, 1.026], [7.909, 6.001, 8.52]], "Hf": [[6.016, 3.98, 6.616], [1.793, 7.754, 3.67], [7.185, 6.07, 4.322]], "Mg": [[0.281, 8.864, 6.946], [9.947, 4.328, 4.915], [7.024, 8.968, 1.627]], "O": [[7.368, 2.316, 6.958], [1.958, 8.936, 8.087], [2.986, 6.465, 4.77], [8.291, 3.067, 1.201], [8.984, 2.976, 3.769], [5.396, 9.759, 2.725], [6.22, 5.965, 6.077], [1.245, 8.81, 5.265], [2.413, 6.194, 2.289], [4.27, 4.624, 3.209], [7.239, 5.184, 2.415], [6.626, 3.991, 4.547], [2.105, 9.948, 3.025], [4.106, 0.281, 8.375], [5.609, 7.092, 3.814], [5.136, 6.791, 1.135], [3.298, 0.245, 5.794], [9.516, 6.69, 8.47], [2.323, 4.979, 9.707], [8.51, 7.607, 0.874], [9.928, 3.277, 6.597], [6.91, 7.384, 8.089], [5.05, 4.214, 0.562], [10.058, 5.425, 1.468], [1.559, 4.253, 4.583], [6.71, 9.921, 4.977], [0.194, 8.127, 2.484], [8.413, 0.097, 1.213], [3.972, 3.992, 5.979], [0.938, 1.502, 4.834], [1.058, 7.023, 10.016], [0.443, 1.307, 1.952], [2.384, 2.271, 7.098], [5.991, 9.163, 10.21], [3.292, 8.868, 0.602], [9.913, 4.221, 9.198], [9.218, 5.951, 4.093], [9.129, 9.204, 8.716], [9.34, 10.268, 3.65], [7.549, 5.337, 10.108], [7.748, 4.556, 7.604], [3.583, 1.302, 1.323], [3.667, 8.246, 3.255], [8.935, 1.743, 9.189], [6.258, 1.548, 10.154], [3.998, 2.713, 9.347], [4.235, 7.772, 8.537], [6.648, 10.155, 7.658], [4.736, 8.325, 6.139], [3.434, 2.372, 3.951], [0.477, 9.471, 0.172], [1.495, 1.428, 9.669], [4.995, 5.21, 8.127], [5.339, 2.033, 5.618], [5.98, 2.554, 2.467], [1.544, 5.605, 7.103], [7.902, 7.933, 3.356], [8.723, 8.621, 6.126], [1.918, 3.594, 1.684], [0.224, 0.565, 7.341]]}}, "structure_relaxed_by_dft": {"cubic_cell_side_angstrom": 10.267, "positions_angstrom": {"Al": [[5.086, 3.143, 3.888], [3.573, 9.166, 7.251], [6.219, 5.437, 0.981], [5.719, 0.207, 9.118], [10.191, 0.462, 9.076], [4.979, 2.415, 0.826], [9.008, 4.461, 0.426], [4.714, 7.992, 10.206], [1.87, 1.906, 1.088], [9.64, 7.894, 9.87], [10.021, 9.836, 1.891], [3.702, 9.831, 2.124], [9.186, 6.855, 2.393], [7.802, 8.812, 7.611], [1.94, 8.547, 9.805], [2.907, 1.582, 8.627], [9.995, 1.619, 3.545], [3.548, 2.107, 5.727], [5.214, 8.804, 4.304], [5.294, 6.932, 7.308], [4.08, 6.412, 3.147], [2.546, 5.124, 5.804], [8.278, 9.196, 4.526], [2.634, 3.87, 3.271], [3.986, 4.463, 9.385], [1.933, 0.044, 4.701], [6.581, 0.924, 6.207], [8.77, 3.111, 7.908], [0.807, 5.59, 8.648], [7.536, 3.406, 2.839], [7.958, 1.542, 0.382], [0.744, 1.961, 6.519], [1.555, 5.361, 1.02], [7.909, 5.994, 8.512]], "Hf": [[6.006, 3.977, 6.61], [1.785, 7.743, 3.658], [7.183, 6.069, 4.315]], "Mg": [[0.281, 8.842, 6.941], [9.939, 4.338, 4.933], [7.015, 8.955, 1.626]], "O": [[7.353, 2.318, 6.961], [1.957, 8.923, 8.081], [2.986, 6.456, 4.765], [8.285, 3.058, 1.21], [8.978, 2.981, 3.779], [5.392, 9.757, 2.717], [6.205, 5.959, 6.063], [1.234, 8.794, 5.26], [2.412, 6.185, 2.291], [4.27, 4.622, 3.217], [7.246, 5.182, 2.411], [6.622, 3.988, 4.538], [2.086, 9.923, 3.01], [4.105, 0.282, 8.362], [5.613, 7.095, 3.804], [5.141, 6.79, 1.128], [3.297, 0.237, 5.78], [9.514, 6.69, 8.461], [2.325, 4.984, 9.694], [8.486, 7.589, 0.876], [9.924, 3.265, 6.596], [6.906, 7.373, 8.079], [5.05, 4.21, 0.564], [10.049, 5.417, 1.475], [1.558, 4.25, 4.582], [6.702, 9.919, 4.969], [0.187, 8.123, 2.473], [8.409, 0.089, 1.205], [3.96, 3.987, 5.977], [0.942, 1.494, 4.83], [1.052, 7.012, 10.023], [0.444, 1.315, 1.951], [2.383, 2.259, 7.089], [5.987, 9.157, 10.197], [3.292, 8.858, 0.598], [9.908, 4.222, 9.195], [9.224, 5.962, 4.095], [9.118, 9.195, 8.713], [9.337, 0.0, 3.649], [7.543, 5.312, 10.092], [7.752, 4.564, 7.575], [3.578, 1.296, 1.322], [3.665, 8.245, 3.257], [8.921, 1.746, 9.183], [6.249, 1.552, 10.141], [3.984, 2.708, 9.348], [4.233, 7.768, 8.524], [6.651, 10.151, 7.653], [4.739, 8.321, 6.132], [3.424, 2.372, 3.942], [0.476, 9.459, 0.171], [1.49, 1.424, 9.662], [4.996, 5.204, 8.125], [5.334, 2.034, 5.611], [5.973, 2.551, 2.46], [1.535, 5.614, 7.094], [7.896, 7.934, 3.355], [8.713, 8.616, 6.121], [1.928, 3.596, 1.672], [0.226, 0.555, 7.336]]}}, "run_times": ["melt and quench on the learned potential PET-MAD-S 1.6 (with VASP's single points, to correct its pressure), 6 runs (99 to 100 atoms): 5,921 to 9,956 s each on 4 vCPUs (AMD EPYC).", "r²SCAN+rVV10 relaxation in VASP, 6 runs (99 to 100 atoms): 208 to 399 s each on 16 vCPUs (AMD EPYC, Intel Xeon).", "r²SCAN response to a field in VASP, 4 runs (99 to 100 atoms): 483 to 1,005 s each on 16 vCPUs (AMD EPYC, Intel Xeon).", "r²SCAN+rVV10 force constants in VASP, 4 runs (99 to 100 atoms): 478 to 886 s each on 16 vCPUs (AMD EPYC).", "r²SCAN+rVV10 elastic constants in VASP, 6 runs (99 to 100 atoms): 649 to 1,385 s each on 16 vCPUs (AMD EPYC).", "HSE06 levels in VASP, 4 runs (99 to 100 atoms): 119 to 130 s each on 16 vCPUs (AMD EPYC).", "r²SCAN optical spectrum in VASP, 4 runs (99 to 100 atoms): 450 to 722 s each on 16 vCPUs (AMD EPYC)."]}